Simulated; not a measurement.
{"formula": "VWCo6", "space_group": "P-6m2", "property": "phonon-limited electrical resistivity", "method": {"name": "An attempt at harmonic phonons and their coupling to the electrons by linear response in r²SCAN, without spin–orbit coupling, and then at the Boltzmann equation, whose result our own script scales to the converged plasma energy", "program": "dft", "known_error": "In our tests it gave 0.35 to 1.6 times the measured resistivities of 37 compounds, and typically 0.85 times."}, "notes": ["Its metals are perfectly ordered here, and a real alloy of them may not be. The resistivity is the ordered model's. Scattering by disorder is left out, and can far outweigh the phonons', so the disordered alloy's may be many times higher.", "Spin–orbit coupling is left out, which may matter with W.", "The remaining notes are on the crystal's structure and ground state.", "r²SCAN puts the magnetic metals Cr, Fe and Co too low in energy beside many of their compounds, so one that has been made can seem unstable, most of all where that element is among its competing phases.", "r²SCAN can give a metal moments that are too large, or that the real one lacks, and can choose the wrong order."], "caution": "Some of these results are doubtful; see the notes after them.", "structure": {"cell": {"a": 5.027, "c": 4.042}, "sites": [["V", "1a", 0, 0, 0], ["W", "1d", "1/3", "2/3", 0.5], ["Co", "3j", 0.505, 0.495, 0], ["Co", "3k", 0.8308, 0.1692, 0.5]], "relaxed_in": "r²SCAN", "starting_structure": "a calculated one, made by putting other elements into a structure from the Materials Project or the Crystallography Open Database and relaxing it with the learned potential PET-OMat"}, "values": {"resistivity_300K_microohm_cm": null}, "ground_state": {"method": "r²SCAN", "program": "dft", "energy_above_hull_meV_per_atom": 74, "magnetic_order": "ferrimagnetic"}, "notes_on_the_results": {"notes": ["No value is given. The ground state has moments, which a run in PBEsol didn't keep, and this calculation is of the crystal without them.", "The run for the linear response has 3.2 times as many states at the Fermi level as the ground state's, so its coupling could be that of another state. Relaxed again, its volume is 1.6% smaller. The run's numbers follow all the same. They may be far off.", "The DFT code relaxed the crystal again in r²SCAN, where its volume is 1.6% smaller. Linear response gave its harmonic phonons and their coupling to the electrons, on a mesh that stands for a supercell 12 Å wide. The electrons' smearing of 0.4 eV, with which the phonons were calculated, can hide a weak charge-density wave. For the sums over the Fermi surface, the phonons and their coupling were interpolated onto a much denser mesh.", "By the Boltzmann equation, phonons give a perfect crystal 17.3 μΩ cm at 300 K, as the inverse of its mean conductivity. It is 20.6 in the plane of a and b, and 13.1 along c.", "Carriers, in r²SCAN: a plasma energy of 3.93 eV, 0.87 states per eV per atom at the Fermi level, and a root mean square speed of 0.27 × 10⁶ m/s. The plasma energy is a root mean square over directions. It is 3.63 in the plane of a and b, and 4.46 along c.", "Scattering: λ = 0.26, and λ_tr = 0.26 with each collision counted by how much it turns the current. Half of λ_tr comes from phonons under 29.1 meV. The lifetime, by Drude's formula, is 18.4 fs.", "In μΩ cm, the resistivity is 1207 λ_tr over the square of the plasma energy in eV, times 0.90 for how fully 300 K excites the phonons, and times 0.94 for the rest: the current favours the states that scatter least, and the bands change within kT of the Fermi level. With only the temperature and the phonons' excitation changed, as in Ziman's formula, it rises by 0.403% per K at 300 K, and falls to 1.40 μΩ cm at 77 K, where that formula errs high. Half of the resistivity at 77 K comes from phonons under 25.1 meV.", "The mean free path, weighted by the current, is 7.42 nm. A square wire 8 nm wide along c, the best of three directions at right angles, would have 17.8 μΩ cm, if its walls scatter every electron diffusely. Wires in other directions may differ: in our two tests on cubic metals, they gave up to 7% more in NiAl, and about twice as much in ReO₃.", "By Drude's formula, the resistivity is scaled from the plasma energy on the Fermi surface's mesh to the converged one. The mean free path isn't scaled, and its change with the mesh isn't given. With an eighth of the points on the mesh for the Fermi surface, the resistivity comes out within 1%, and changes by up to 2% along single directions, and the wire's differs by 2%. The full mesh's density of states is within 3% of the converged one. The phonons' own mesh wasn't refined. The phonons were calculated directly at none of the wavevectors that would double the primitive cell, so an instability there could be missed."]}, "run_times": {"this_property": ["r²SCAN single point, 2 runs (8 atoms): 9 s (150 k-points) and 28 s (1,200 k-points) on 4 vCPUs (Intel Xeon).", "r²SCAN relaxation (8 atoms, 576 k-points, 6 steps): 33 s on 4 vCPUs (Intel Xeon).", "r²SCAN DFPT electron–phonon coupling with its ground state, Boltzmann resistivity and Eliashberg equations (8 atoms, 9×9×9 k-mesh, 3×3×3 q-mesh, 20×20×20 fine k- and q-mesh): 13 min on 60 vCPUs (Intel Xeon).", "Together these used 13 vCPU-hours."]}}